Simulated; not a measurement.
{"material": "NbN on ZnSe(001)", "family": "semiconductors under one contact", "design": {"semiconductor": "ZnSe", "face": "(001)", "contact": "NbN"}, "name": "NbN on ZnSe(001)", "semiconductor": "ZnSe", "semiconductor_face": "(001)", "contact": "NbN", "contact_structure": "rock salt", "contact_space_group": "Fm-3m", "spin": "none, so any magnetic order is left out", "terminating_element": null, "segregated_element": null, "method": "Periodic cells of alternating semiconductor and contact, each with two interfaces and its own orientation of the contact, which takes the strain. The learned potential PET-MAD chose each cell's endings and arrangement. Our DFT code then relaxed all but the semiconductor's middle in r²SCAN (PAW, 480 eV). A barrier joins r²SCAN's Fermi level to the bulk's HSE06 band edges through the electrostatic potential in that middle, with spin–orbit coupling in the valence edge. It and the interface energy are means of the cell's two interfaces. The interface energy is against the bulk semiconductor and a bulk supercell of the strained contact that is free to distort, at the chemical potentials given, which are in the middle of any range that is left free, and against the pure element for any added atoms. That supercell has the area in which the cell was searched, and is at least 8 Å thick. The interface energy with no reservoir has each cell at the potentials that favour it least, of those that the two crystals allow. A relaxation has settled once its forces are under 0.12 eV/Å and the next step promises under 0.03 eV, or once they are under 0.35 eV/Å and two steps have gained under 0.03 eV.", "check_against_measurements": {"summary": "The calculated electron barriers were compared with 84 published values, for cleanly laid metals and a few silicides on 16 semiconductors, and their difference between two semiconductors under one contact was 0.42 eV off (root mean square), or 0.38 eV without two partly finished cases. Diamond, SiC, GaN and ZnO were then set aside, as their barriers had been 0.6 to 1.2 eV off in separate checks of changing the contact, and on the other eleven it was 0.30 eV off, against 0.58 eV for predicting none, with barriers that were 0.16 eV too low on average, and nearly 0.4 eV on ZnS, ZnTe and CdTe. The difference between two contacts on one III–V crystal was worse than predicting none, and so was that between two nitrides or other such compounds on Si or Ge. On Ge, counting a later comparison, six of the seven contacts that were calculated under 0.35 eV measure 0.49 to 0.60. The ordered alloys, InAs, GaSb, AlSb, AlP, BP, BAs, BeTe, CdSe, the polar faces of CdS, compound contacts on any of these but Si and Ge, hole barriers, interface energies and the effect of changing the face are unchecked.", "properties": {"electron barrier": {"bar": "missed, with an error in a change of 0.42 eV, against a bar of 0.40 and 1.50 for predicting no change, once two partly finished cases are counted", "least_change_taken_as_resolved": "0.45 eV"}}, "failed": {"a barrier's change between two contacts on one III–V crystal": "an error in a change of 0.22 eV, against a bar of 0.40 and 0.17 for predicting no change", "a barrier's change between two nitrides or other such compounds on Si or Ge": "an error in a change of 0.36 eV, against a bar of 0.40 and 0.26 for predicting no change"}}, "notes": ["every interface is clean and at 0 K; the search lets the outer 3 to 4 Å of each crystal mix, which for a reactive metal can take up most or all of the contact, as that may be only 11 Å thick", "the search is short and can miss the lowest arrangement, and the barriers have no image lowering or band bending", "the k-mesh is shifted to leave out the zone's centre, so states at a band's very edge aren't sampled; a negative barrier means that the Fermi level lies in the band, and its size is rough", "VASP supplied the band edges' small steps from the k-mesh to the true extrema, and the spin–orbit shift"], "caution": "Some of these results are doubtful; see the notes after them.", "electron_barrier_eV": 1.2, "hole_barrier_eV": 1.09, "hse06_band_gap_eV": 2.29, "interface_energy_J_per_m2": 0.91, "interface_energy_with_no_reservoir_J_per_m2": 1.43, "values_are": "means over the cells", "cells_without_a_result": 0, "barrier_standard_error_eV": 0.11, "barrier_standard_error_is": "from these cells' scatter", "chemical_potentials_against_the_elements_eV": {"Zn": -0.85, "Se": -0.85, "Nb": -1.11, "N": -1.11}, "cells": [{"contact_face": "(111)", "contact_strains_percent": [4.9, 0.9], "area_angstrom2": 80.3, "formula": "N45Nb44Se45Zn40", "electron_barrier_eV": 1.12, "hole_barrier_eV": 1.17, "interface_energy_J_per_m2": 0.69, "k_mesh": [6, 2, 1], "largest_force_eV_per_angstrom": 0.204, "relaxation_settled": false, "thickest_mixed_layer_angstrom": 0.0, "contact_atoms": 89, "contact_atoms_over_3.6_angstrom_from_the_semiconductors": 63, "structure_from_the_learned_potential": {"lattice_angstrom": [[4.007, 4.007, 0.0], [-12.022, 8.015, 0.0], [-3.932, 0.147, 38.406]], "species": ["Nb", "Nb", "Nb", "Nb", "Nb", "Nb", "Nb", "Nb", "Nb", "N", "N", "N", "N", "N", "N", "N", "N", "N", "Nb", "Nb", "Nb", "Nb", "Se", "Se", "Se", "Se", "Se", "Zn", "Zn", "Zn", "Zn", "Zn", "Se", "Se", "Se", "Se", "Se", "Zn", "Zn", "Zn", "Zn", "Zn", "Se", "Se", "Se", "Se", "Se", "Zn", "Zn", "Zn", "Zn", "Zn", "Se", "Se", "Se", "Se", "Se", "Zn", "Zn", "Zn", "Zn", "Zn", "Se", "Se", "Se", "Se", "Se", "Zn", "Zn", "Zn", "Zn", "Zn", "Se", "Se", "Se", "Se", "Se", "Zn", "Zn", "Zn", "Zn", "Zn", "Se", "Se", "Se", "Se", "Se", "Zn", "Zn", "Zn", "Zn", "Zn", "Se", "Se", "Se", "Se", "Se", "Zn", "Zn", "Zn", "Zn", "Zn", "Se", "Se", "Se", "Se", "Se", "Nb", "Nb", "Nb", "Nb", "N", "N", "N", "N", "N", "N", "N", "N", "N", "Nb", "Nb", "Nb", "Nb", "Nb", "Nb", "Nb", "Nb", "Nb", "N", "N", "N", "N", "N", "N", "N", "N", "N", "Nb", "Nb", "Nb", "Nb", "Nb", "Nb", "Nb", "Nb", "Nb", "N", "N", "N", "N", "N", "N", "N", "N", "N", "Nb", "Nb", "Nb", "Nb", "Nb", "Nb", "Nb", "Nb", "Nb", "N", "N", "N", "N", "N", "N", "N", "N", "N"], "cartesian_positions_angstrom": [[-1.799, 7.788, -15.55], [0.176, 5.462, -15.449], [-7.079, 9.058, -15.377], [-8.194, 6.139, -15.519], [2.442, 3.464, -15.365], [-0.474, 2.536, -15.455], [-2.74, 4.794, -15.415], [-10.496, 8.125, -15.329], [-5.237, 6.684, -15.398], [-3.244, 6.548, -14.461], [-8.602, 7.886, -14.333], [-7.733, 10.873, -14.314], [-4.113, 3.387, -14.377], [-5.383, 8.624, -14.288], [-6.471, 5.454, -14.295], [1.272, 2.01, -14.228], [2.046, 5.208, -14.246], [-1.136, 4.233, -14.103], [-8.911, 9.593, -13.336], [-3.728, 8.201, -13.327], [-2.581, 2.854, -13.27], [0.641, 3.852, -13.169], [-3.953, 6.009, -11.56], [-0.075, 1.98, -11.399], [-7.98, 5.99, -11.405], [0.102, 5.777, -11.34], [-8.064, 10.083, -11.072], [-5.917, 6.027, -10.087], [-2.153, 6.067, -9.979], [-5.843, 9.944, -9.889], [-1.948, 2.024, -9.82], [1.874, 2.005, -9.814], [-5.968, 4.037, -8.574], [-2.012, 4.07, -8.518], [-5.991, 7.95, -8.514], [-10.042, 7.974, -8.487], [1.986, 4.021, -8.434], [-3.971, 8.01, -7.128], [-8.005, 8.0, -7.104], [-4.016, 4.023, -7.095], [-0.03, 4.039, -7.057], [-8.011, 11.991, -7.049], [-0.004, 2.008, -5.67], [-8.011, 5.996, -5.678], [-8.014, 9.988, -5.655], [-0.004, 6.037, -5.657], [-4.002, 6.022, -5.672], [-6.011, 10.018, -4.25], [-2.004, 6.011, -4.25], [-6.011, 6.011, -4.25], [2.004, 2.004, -4.25], [-2.004, 2.004, -4.25], [-10.018, 8.014, -2.834], [-2.004, 8.014, -2.834], [-6.011, 8.014, -2.834], [2.004, 4.007, -2.834], [-2.004, 4.007, -2.834], [-4.007, 8.014, -1.417], [0.0, 4.007, -1.417], [-4.007, 4.007, -1.417], [-8.014, 8.014, -1.417], [0.0, 0.0, -1.417], [-8.014, 6.011, 0.0], [0.0, 6.011, 0.0], [-4.007, 6.011, 0.0], [-8.014, 10.018, 0.0], [0.0, 2.004, 0.0], [-2.004, 6.011, 1.417], [2.004, 2.004, 1.417], [-2.004, 2.004, 1.417], [-6.011, 6.011, 1.417], [-6.011, 10.018, 1.417], [-2.004, 8.014, 2.834], [2.004, 4.007, 2.834], [-2.004, 4.007, 2.834], [-6.011, 8.014, 2.834], [-10.018, 8.014, 2.834], [0.0, 4.007, 4.25], [-8.014, 8.014, 4.25], [0.0, 0.0, 4.25], [-4.007, 4.007, 4.25], [-4.007, 8.014, 4.25], [-0.008, 6.014, 5.671], [-8.006, 10.016, 5.676], [0.027, 2.004, 5.657], [-4.033, 6.013, 5.657], [-8.027, 6.005, 5.674], [-1.976, 2.003, 7.047], [-2.038, 6.038, 7.062], [-6.024, 6.016, 7.095], [2.016, 2.005, 7.106], [-6.014, 9.991, 7.123], [-2.02, 4.019, 8.443], [2.033, 4.04, 8.494], [-9.966, 8.004, 8.511], [-2.069, 8.018, 8.521], [-6.042, 7.976, 8.56], [-0.01, 4.133, 9.83], [-4.03, 3.939, 9.826], [-7.951, 11.885, 9.889], [-4.072, 8.18, 9.977], [-8.029, 7.908, 10.063], [-0.054, 2.071, 11.121], [-3.792, 5.92, 11.314], [-8.012, 9.984, 11.363], [0.019, 6.074, 11.426], [-8.027, 5.968, 11.559], [-1.907, 5.411, 13.165], [-4.912, 4.606, 13.241], [-6.273, 9.77, 13.316], [0.363, 2.96, 13.389], [-2.319, 7.184, 14.053], [-3.249, 4.007, 14.239], [-0.087, 4.772, 14.306], [-7.545, 8.514, 14.308], [-10.704, 7.401, 14.287], [-5.442, 6.142, 14.341], [-0.892, 1.761, 14.34], [2.066, 2.624, 14.368], [-4.633, 9.296, 14.448], [-8.82, 7.261, 15.422], [-6.824, 4.737, 15.401], [1.894, 4.572, 15.404], [-0.613, 6.595, 15.408], [-1.556, 3.584, 15.434], [0.865, 1.072, 15.517], [-8.219, 10.274, 15.422], [-5.841, 7.86, 15.503], [-3.52, 5.874, 15.454], [-6.297, 9.713, 16.755], [-7.208, 6.515, 16.646], [3.395, 3.916, 16.821], [-9.364, 8.964, 16.787], [-2.827, 2.141, 16.75], [0.374, 3.081, 16.718], [-4.865, 4.487, 16.718], [-1.804, 5.275, 16.787], [-4.152, 7.533, 16.829], [2.065, 2.613, 18.148], [-10.703, 7.522, 17.827], [-0.065, 4.768, 18.123], [-0.887, 1.79, 17.854], [-2.279, 7.145, 17.778], [-3.122, 3.963, 18.033], [-4.428, 9.416, 18.026], [-5.541, 6.215, 18.011], [-7.609, 8.287, 17.928], [-7.965, 10.169, 19.145], [-9.083, 7.138, 19.242], [1.793, 4.5, 19.238], [0.7, 1.158, 19.236], [-0.554, 6.705, 19.072], [-1.432, 3.386, 19.254], [-6.674, 4.736, 19.251], [-3.638, 5.762, 19.191], [-5.828, 8.106, 19.179], [0.39, 3.068, 20.356], [3.42, 3.841, 20.515], [-1.73, 5.32, 20.323], [-2.878, 2.155, 20.462], [-4.143, 7.538, 20.428], [-4.935, 4.254, 20.565], [-6.324, 9.732, 20.61], [-7.173, 6.678, 20.252], [-9.406, 9.017, 20.424], [2.025, 2.629, 21.733], [-10.704, 7.574, 21.643], [-0.095, 4.803, 21.721], [-0.987, 1.74, 21.666], [-2.337, 6.976, 21.676], [-3.062, 4.023, 21.614], [-4.387, 9.368, 21.624], [-5.43, 6.148, 21.567], [-7.683, 8.37, 21.63]]}, "structure_relaxed_in_r2scan": {"lattice_angstrom": [[4.007, 4.007, 0.0], [-12.022, 8.015, 0.0], [-4.066, 0.016, 38.357]], "species": ["Nb", "Nb", "Nb", "Nb", "Nb", "Nb", "Nb", "Nb", "Nb", "N", "N", "N", "N", "N", "N", "N", "N", "N", "Nb", "Nb", "Nb", "Nb", "Se", "Se", "Se", "Se", "Se", "Zn", "Zn", "Zn", "Zn", "Zn", "Se", "Se", "Se", "Se", "Se", "Zn", "Zn", "Zn", "Zn", "Zn", "Se", "Se", "Se", "Se", "Se", "Zn", "Zn", "Zn", "Zn", "Zn", "Se", "Se", "Se", "Se", "Se", "Zn", "Zn", "Zn", "Zn", "Zn", "Se", "Se", "Se", "Se", "Se", "Zn", "Zn", "Zn", "Zn", "Zn", "Se", "Se", "Se", "Se", "Se", "Zn", "Zn", "Zn", "Zn", "Zn", "Se", "Se", "Se", "Se", "Se", "Zn", "Zn", "Zn", "Zn", "Zn", "Se", "Se", "Se", "Se", "Se", "Zn", "Zn", "Zn", "Zn", "Zn", "Se", "Se", "Se", "Se", "Se", "Nb", "Nb", "Nb", "Nb", "N", "N", "N", "N", "N", "N", "N", "N", "N", "Nb", "Nb", "Nb", "Nb", "Nb", "Nb", "Nb", "Nb", "Nb", "N", "N", "N", "N", "N", "N", "N", "N", "N", "Nb", "Nb", "Nb", "Nb", "Nb", "Nb", "Nb", "Nb", "Nb", "N", "N", "N", "N", "N", "N", "N", "N", "N", "Nb", "Nb", "Nb", "Nb", "Nb", "Nb", "Nb", "Nb", "Nb", "N", "N", "N", "N", "N", "N", "N", "N", "N"], "cartesian_positions_angstrom": [[-1.52, 7.681, -15.487], [0.459, 5.34, -15.342], [-6.865, 8.88, -15.358], [-7.993, 6.038, -15.478], [2.653, 3.279, -15.351], [-0.17, 2.242, -15.486], [-2.623, 4.814, -15.311], [-10.391, 7.891, -15.286], [-5.007, 6.573, -15.311], [-3.001, 6.432, -14.318], [-8.415, 7.691, -14.351], [-7.54, 10.682, -14.257], [-3.829, 3.24, -14.36], [-5.221, 8.52, -14.258], [-6.236, 5.386, -14.27], [1.476, 1.834, -14.2], [2.363, 5.003, -14.236], [-0.88, 3.982, -14.224], [-8.751, 9.388, -13.33], [-3.541, 8.148, -13.302], [-2.295, 2.613, -13.252], [0.855, 3.784, -13.118], [-3.951, 6.056, -11.496], [-0.064, 1.926, -11.402], [-7.97, 6.0, -11.427], [0.156, 5.695, -11.401], [-8.122, 10.191, -11.064], [-5.94, 6.071, -10.068], [-2.171, 6.071, -9.924], [-5.867, 9.946, -9.941], [-1.947, 2.006, -9.832], [1.859, 1.994, -9.769], [-5.959, 4.056, -8.56], [-2.01, 4.054, -8.518], [-5.998, 7.984, -8.506], [-10.039, 7.957, -8.479], [1.979, 4.024, -8.413], [-3.969, 8.019, -7.131], [-8.005, 8.006, -7.098], [-4.014, 4.027, -7.088], [-0.038, 4.038, -7.044], [-8.009, 11.987, -7.042], [-0.005, 2.005, -5.667], [-8.01, 6.002, -5.678], [-8.016, 9.99, -5.651], [-0.006, 6.041, -5.656], [-4.0, 6.027, -5.676], [-6.011, 10.018, -4.25], [-2.004, 6.011, -4.25], [-6.011, 6.011, -4.25], [2.004, 2.004, -4.25], [-2.004, 2.004, -4.25], [-10.018, 8.014, -2.834], [-2.004, 8.014, -2.834], [-6.011, 8.014, -2.834], [2.004, 4.007, -2.834], [-2.004, 4.007, -2.834], [-4.007, 8.014, -1.417], [0.0, 4.007, -1.417], [-4.007, 4.007, -1.417], [-8.014, 8.014, -1.417], [0.0, 0.0, -1.417], [-8.014, 6.011, 0.0], [0.0, 6.011, 0.0], [-4.007, 6.011, 0.0], [-8.014, 10.018, 0.0], [0.0, 2.004, 0.0], [-2.004, 6.011, 1.417], [2.004, 2.004, 1.417], [-2.004, 2.004, 1.417], [-6.011, 6.011, 1.417], [-6.011, 10.018, 1.417], [-2.004, 8.014, 2.834], [2.004, 4.007, 2.834], [-2.004, 4.007, 2.834], [-6.011, 8.014, 2.834], [-10.018, 8.014, 2.834], [0.0, 4.007, 4.25], [-8.014, 8.014, 4.25], [0.0, 0.0, 4.25], [-4.007, 4.007, 4.25], [-4.007, 8.014, 4.25], [-0.002, 6.014, 5.667], [-8.003, 10.015, 5.679], [0.025, 2.006, 5.652], [-4.04, 6.013, 5.657], [-8.034, 6.003, 5.675], [-1.972, 1.995, 7.044], [-2.036, 6.044, 7.044], [-6.036, 6.013, 7.093], [2.012, 1.999, 7.098], [-6.015, 9.981, 7.138], [-2.023, 4.027, 8.418], [2.057, 4.032, 8.489], [-9.996, 8.012, 8.506], [-2.061, 8.01, 8.517], [-6.05, 7.959, 8.558], [0.004, 4.147, 9.774], [-4.025, 3.994, 9.826], [-7.942, 11.872, 9.949], [-4.068, 8.135, 9.961], [-8.069, 7.946, 10.051], [-0.189, 2.128, 11.099], [-3.713, 5.854, 11.393], [-8.031, 9.969, 11.416], [0.074, 6.091, 11.408], [-8.039, 5.962, 11.476], [-1.682, 5.186, 13.158], [-4.681, 4.262, 13.235], [-6.122, 9.545, 13.255], [0.591, 2.669, 13.393], [-2.15, 6.97, 14.106], [-3.019, 3.711, 14.191], [0.121, 4.474, 14.254], [-7.387, 8.241, 14.214], [-10.528, 7.173, 14.259], [-5.269, 5.858, 14.324], [-0.692, 1.454, 14.307], [2.294, 2.32, 14.351], [-4.416, 9.047, 14.3], [-8.555, 7.037, 15.241], [-6.789, 4.564, 15.308], [2.103, 4.308, 15.336], [-0.427, 6.257, 15.417], [-1.368, 3.286, 15.346], [1.088, 0.752, 15.468], [-8.044, 10.013, 15.392], [-5.599, 7.564, 15.362], [-3.339, 5.602, 15.374], [-6.153, 9.407, 16.728], [-6.971, 6.325, 16.633], [3.593, 3.704, 16.791], [-9.155, 8.577, 16.723], [-2.608, 1.868, 16.717], [0.565, 2.686, 16.668], [-4.753, 4.15, 16.635], [-1.685, 4.981, 16.761], [-3.883, 7.271, 16.763], [2.323, 2.274, 18.138], [-10.586, 7.217, 17.912], [0.063, 4.291, 18.023], [-0.798, 1.652, 17.935], [-2.041, 6.914, 17.988], [-3.116, 3.676, 18.052], [-4.354, 9.227, 17.926], [-5.292, 5.749, 18.063], [-7.477, 7.953, 17.996], [-7.741, 9.858, 19.127], [-8.98, 6.806, 19.304], [1.895, 4.185, 19.191], [0.826, 0.901, 19.197], [-0.281, 6.247, 19.042], [-1.447, 3.196, 19.287], [-6.759, 4.544, 19.251], [-3.41, 5.529, 19.183], [-5.601, 7.726, 19.026], [0.43, 2.79, 20.239], [3.552, 3.521, 20.388], [-1.578, 5.118, 20.33], [-2.767, 1.886, 20.546], [-4.064, 7.195, 20.442], [-4.852, 4.057, 20.257], [-6.123, 9.245, 20.529], [-7.057, 6.516, 20.311], [-9.254, 8.727, 20.312], [2.11, 2.317, 21.668], [-10.608, 7.213, 21.605], [-0.004, 4.4, 21.677], [-0.907, 1.46, 21.632], [-2.144, 6.732, 21.628], [-3.064, 3.775, 21.604], [-4.251, 9.098, 21.654], [-5.345, 5.84, 21.626], [-7.611, 8.125, 21.694]]}}, {"contact_face": "(111)", "contact_strains_percent": [1.0, -5.7], "area_angstrom2": 96.3, "formula": "N60Nb58Se54Zn48", "electron_barrier_eV": 1.06, "hole_barrier_eV": 1.23, "interface_energy_J_per_m2": 0.75, "rough_electron_barriers_at_the_semiconductors_upper_and_lower_faces_from_the_field_in_its_middle_eV": [0.82, 1.31], "k_mesh": [4, 4, 1], "largest_force_eV_per_angstrom": 0.147, "relaxation_settled": true, "thickest_mixed_layer_angstrom": 0.0, "contact_atoms": 118, "contact_atoms_over_3.6_angstrom_from_the_semiconductors": 91, "structure_from_the_learned_potential": {"lattice_angstrom": [[4.007, 8.015, 0.0], [-8.015, 8.015, 0.0], [-0.837, 5.855, 39.118]], "species": ["Nb", "Nb", "Nb", "Nb", "Nb", "Nb", "Nb", "Nb", "Nb", "Nb", "Nb", "Nb", "N", "N", "N", "N", "N", "N", "N", "N", "N", "N", "N", "N", "Nb", "Nb", "Nb", "Nb", "Nb", "Se", "Se", "Se", "Se", "Se", "Se", "Zn", "Zn", "Zn", "Zn", "Zn", "Zn", "Se", "Se", "Se", "Se", "Se", "Se", "Zn", "Zn", "Zn", "Zn", "Zn", "Zn", "Se", "Se", "Se", "Se", "Se", "Se", "Zn", "Zn", "Zn", "Zn", "Zn", "Zn", "Se", "Se", "Se", "Se", "Se", "Se", "Zn", "Zn", "Zn", "Zn", "Zn", "Zn", "Se", "Se", "Se", "Se", "Se", "Se", "Zn", "Zn", "Zn", "Zn", "Zn", "Zn", "Se", "Se", "Se", "Se", "Se", "Se", "Zn", "Zn", "Zn", "Zn", "Zn", "Zn", "Se", "Se", "Se", "Se", "Se", "Se", "Zn", "Zn", "Zn", "Zn", "Zn", "Zn", "Se", "Se", "Se", "Se", "Se", "Se", "Zn", "Zn", "Zn", "Zn", "Zn", "Zn", "Se", "Se", "Se", "Se", "Se", "Se", "Nb", "Nb", "Nb", "Nb", "Nb", "N", "N", "N", "N", "N", "N", "N", "N", "N", "N", "N", "N", "Nb", "Nb", "Nb", "Nb", "Nb", "Nb", "Nb", "Nb", "Nb", "Nb", "Nb", "Nb", "N", "N", "N", "N", "N", "N", "N", "N", "N", "N", "N", "N", "Nb", "Nb", "Nb", "Nb", "Nb", "Nb", "Nb", "Nb", "Nb", "Nb", "Nb", "Nb", "N", "N", "N", "N", "N", "N", "N", "N", "N", "N", "N", "N", "Nb", "Nb", "Nb", "Nb", "Nb", "Nb", "Nb", "Nb", "Nb", "Nb", "Nb", "Nb", "N", "N", "N", "N", "N", "N", "N", "N", "N", "N", "N", "N"], "cartesian_positions_angstrom": [[-2.776, 3.314, -15.789], [-3.102, 8.715, -15.701], [-6.183, 8.563, -15.689], [1.511, 5.97, -15.621], [0.208, 3.199, -15.638], [-2.015, 11.388, -15.626], [-3.452, 14.024, -15.548], [-1.698, 5.998, -15.61], [-0.164, 8.421, -15.614], [-4.911, 11.151, -15.582], [2.652, 8.605, -15.583], [-4.65, 5.909, -15.546], [0.27, 1.51, -14.547], [-4.69, 9.505, -14.471], [-0.359, 12.146, -14.497], [-1.384, 4.158, -14.504], [-1.68, 9.554, -14.452], [1.228, 9.582, -14.439], [-0.107, 6.773, -14.403], [-3.406, 12.17, -14.384], [-3.086, 6.921, -14.43], [1.614, 4.125, -14.274], [2.904, 6.87, -14.252], [-6.039, 6.944, -14.119], [-0.245, 10.438, -13.475], [-0.034, 5.052, -13.407], [-4.796, 13.003, -13.318], [-4.413, 7.862, -13.317], [-7.71, 7.944, -13.288], [-4.107, 10.1, -11.576], [-0.009, 2.074, -11.568], [-3.991, 5.998, -11.423], [-3.899, 14.209, -11.205], [0.085, 6.042, -11.127], [-0.045, 9.771, -11.111], [-6.043, 9.999, -10.082], [-2.229, 10.006, -9.987], [-1.865, 1.983, -9.974], [-2.082, 6.034, -9.912], [-5.778, 6.012, -9.825], [2.074, 6.034, -9.733], [-6.008, 8.063, -8.517], [-1.997, 3.992, -8.536], [-5.984, 11.954, -8.517], [-2.019, 11.991, -8.516], [-2.054, 8.034, -8.501], [2.036, 8.067, -8.439], [0.005, 4.019, -7.112], [0.008, 11.989, -7.11], [-0.029, 8.034, -7.097], [-4.001, 12.013, -7.076], [-4.024, 8.015, -7.07], [-7.978, 8.025, -7.055], [0.005, 2.026, -5.66], [-0.001, 6.019, -5.682], [-0.003, 10.017, -5.658], [-4.013, 5.99, -5.678], [-4.006, 10.016, -5.65], [-4.005, 14.021, -5.662], [-6.011, 6.011, -4.25], [-6.011, 10.018, -4.25], [2.004, 6.011, -4.25], [-2.004, 2.004, -4.25], [-2.004, 6.011, -4.25], [-2.004, 10.018, -4.25], [-6.011, 8.014, -2.834], [-6.011, 12.022, -2.834], [2.004, 8.014, -2.834], [-2.004, 4.007, -2.834], [-2.004, 8.014, -2.834], [-2.004, 12.022, -2.834], [-4.007, 4.007, -1.417], [-4.007, 8.014, -1.417], [-4.007, 12.022, -1.417], [-8.014, 8.014, -1.417], [0.0, 4.007, -1.417], [0.0, 8.014, -1.417], [-4.007, 6.011, 0.0], [-4.007, 10.018, 0.0], [-4.007, 14.025, 0.0], [0.0, 2.004, 0.0], [0.0, 6.011, 0.0], [0.0, 10.018, 0.0], [-2.004, 2.004, 1.417], [-2.004, 6.011, 1.417], [-2.004, 10.018, 1.417], [-6.011, 6.011, 1.417], [-6.011, 10.018, 1.417], [2.004, 6.011, 1.417], [-2.004, 4.007, 2.834], [-2.004, 8.014, 2.834], [-2.004, 12.022, 2.834], [-6.011, 8.014, 2.834], [-6.011, 12.022, 2.834], [2.004, 8.014, 2.834], [-8.014, 8.014, 4.25], [0.0, 4.007, 4.25], [0.0, 8.014, 4.25], [-4.007, 4.007, 4.25], [-4.007, 8.014, 4.25], [-4.007, 12.022, 4.25], [-0.042, 2.021, 5.675], [-0.022, 6.006, 5.684], [0.006, 10.024, 5.689], [-3.97, 5.992, 5.67], [-3.985, 10.019, 5.654], [-4.018, 14.025, 5.658], [-6.01, 10.025, 7.006], [-1.992, 13.99, 7.025], [1.99, 6.089, 7.068], [-1.999, 9.974, 7.101], [-2.026, 2.102, 7.15], [-1.994, 5.912, 7.155], [-5.995, 8.002, 8.378], [1.971, 4.026, 8.416], [-2.04, 7.944, 8.502], [2.012, 8.091, 8.506], [-1.947, 12.014, 8.489], [-2.059, 4.005, 8.754], [-4.016, 12.007, 9.701], [0.082, 0.145, 9.822], [-0.036, 8.111, 9.874], [-4.078, 7.755, 9.872], [0.089, 3.796, 9.968], [-0.175, 12.099, 10.248], [-3.947, 9.968, 11.093], [-4.072, 14.053, 11.179], [0.417, 6.052, 11.248], [0.284, 1.902, 11.471], [-0.191, 9.89, 11.509], [-4.297, 6.124, 11.615], [2.342, 6.942, 13.052], [-6.67, 6.952, 13.111], [-2.302, 9.972, 13.18], [-5.529, 9.976, 13.187], [-0.704, 7.11, 13.252], [-2.304, 8.128, 14.048], [3.772, 8.073, 14.077], [-5.309, 8.197, 14.143], [0.755, 8.078, 14.176], [-3.96, 10.853, 14.195], [2.404, 5.378, 14.162], [-2.58, 13.444, 14.304], [-0.683, 5.47, 14.343], [1.052, 2.793, 14.325], [-0.99, 10.86, 14.391], [-1.949, 2.791, 14.501], [-3.642, 5.447, 14.597], [-3.454, 3.66, 15.357], [-0.39, 3.708, 15.347], [2.253, 8.924, 15.374], [-3.736, 8.978, 15.435], [-5.448, 11.846, 15.451], [-5.108, 6.478, 15.457], [-2.572, 11.808, 15.504], [-2.19, 6.505, 15.542], [-6.935, 8.95, 15.516], [-0.871, 8.997, 15.57], [-4.176, 14.389, 15.533], [0.945, 6.327, 15.526], [0.707, 9.902, 16.722], [2.318, 7.277, 16.953], [-4.049, 12.647, 16.966], [-2.411, 9.987, 16.858], [-0.586, 7.179, 16.867], [0.952, 4.551, 16.866], [-5.335, 9.936, 16.664], [-3.712, 7.3, 16.969], [-2.07, 4.656, 16.881], [-0.422, 1.995, 16.808], [-6.647, 7.178, 16.884], [-1.087, 12.627, 16.847], [-2.074, 8.208, 18.11], [-0.559, 5.49, 18.276], [1.217, 2.719, 18.122], [-5.312, 8.329, 18.169], [-3.685, 5.431, 18.238], [-2.019, 2.839, 18.203], [3.908, 8.258, 18.072], [-2.505, 13.467, 18.316], [-0.8, 10.755, 18.134], [0.71, 8.313, 18.187], [2.363, 5.433, 18.251], [-4.028, 10.813, 18.208], [-0.779, 9.095, 19.658], [0.941, 6.53, 19.427], [-5.48, 11.736, 19.597], [-3.677, 9.027, 19.397], [-2.197, 6.435, 19.452], [-0.354, 3.658, 19.35], [-6.821, 9.089, 19.627], [-5.106, 6.577, 19.499], [-3.504, 3.774, 19.564], [2.321, 9.002, 19.455], [-4.127, 14.489, 19.348], [-2.412, 11.601, 19.448], [-3.644, 7.447, 20.861], [-1.859, 4.595, 20.728], [-0.424, 2.089, 20.786], [-6.699, 7.248, 20.827], [-1.072, 12.741, 20.729], [0.816, 10.056, 20.742], [2.448, 7.21, 20.807], [-3.904, 12.732, 20.713], [-2.386, 9.946, 20.908], [-0.632, 7.177, 20.731], [0.963, 4.749, 20.763], [-5.197, 9.918, 20.766], [-2.04, 8.127, 22.138], [-0.559, 5.553, 22.182], [1.155, 2.918, 22.055], [-5.242, 8.202, 22.162], [-3.487, 5.518, 22.01], [-1.796, 2.919, 22.229], [3.79, 8.31, 22.071], [-2.498, 13.541, 22.148], [-0.816, 10.946, 22.096], [0.863, 8.188, 22.018], [2.56, 5.48, 22.139], [-3.95, 11.006, 22.113]]}, "structure_relaxed_in_r2scan": {"lattice_angstrom": [[4.007, 8.015, 0.0], [-8.015, 8.015, 0.0], [-0.993, 6.045, 39.068]], "species": ["Nb", "Nb", "Nb", "Nb", "Nb", "Nb", "Nb", "Nb", "Nb", "Nb", "Nb", "Nb", "N", "N", "N", "N", "N", "N", "N", "N", "N", "N", "N", "N", "Nb", "Nb", "Nb", "Nb", "Nb", "Se", "Se", "Se", "Se", "Se", "Se", "Zn", "Zn", "Zn", "Zn", "Zn", "Zn", "Se", "Se", "Se", "Se", "Se", "Se", "Zn", "Zn", "Zn", "Zn", "Zn", "Zn", "Se", "Se", "Se", "Se", "Se", "Se", "Zn", "Zn", "Zn", "Zn", "Zn", "Zn", "Se", "Se", "Se", "Se", "Se", "Se", "Zn", "Zn", "Zn", "Zn", "Zn", "Zn", "Se", "Se", "Se", "Se", "Se", "Se", "Zn", "Zn", "Zn", "Zn", "Zn", "Zn", "Se", "Se", "Se", "Se", "Se", "Se", "Zn", "Zn", "Zn", "Zn", "Zn", "Zn", "Se", "Se", "Se", "Se", "Se", "Se", "Zn", "Zn", "Zn", "Zn", "Zn", "Zn", "Se", "Se", "Se", "Se", "Se", "Se", "Zn", "Zn", "Zn", "Zn", "Zn", "Zn", "Se", "Se", "Se", "Se", "Se", "Se", "Nb", "Nb", "Nb", "Nb", "Nb", "N", "N", "N", "N", "N", "N", "N", "N", "N", "N", "N", "N", "Nb", "Nb", "Nb", "Nb", "Nb", "Nb", "Nb", "Nb", "Nb", "Nb", "Nb", "Nb", "N", "N", "N", "N", "N", "N", "N", "N", "N", "N", "N", "N", "Nb", "Nb", "Nb", "Nb", "Nb", "Nb", "Nb", "Nb", "Nb", "Nb", "Nb", "Nb", "N", "N", "N", "N", "N", "N", "N", "N", "N", "N", "N", "N", "Nb", "Nb", "Nb", "Nb", "Nb", "Nb", "Nb", "Nb", "Nb", "Nb", "Nb", "Nb", "N", "N", "N", "N", "N", "N", "N", "N", "N", "N", "N", "N"], "cartesian_positions_angstrom": [[-2.563, 3.119, -15.716], [-2.871, 8.519, -15.69], [-6.017, 8.392, -15.69], [1.662, 5.754, -15.585], [0.304, 2.964, -15.618], [-1.856, 11.164, -15.625], [-3.236, 13.794, -15.516], [-1.49, 5.801, -15.602], [0.021, 8.149, -15.556], [-4.666, 10.906, -15.594], [2.772, 8.442, -15.594], [-4.464, 5.603, -15.462], [0.426, 1.299, -14.513], [-4.494, 9.301, -14.469], [-0.191, 11.935, -14.427], [-1.25, 3.965, -14.431], [-1.51, 9.309, -14.428], [1.413, 9.349, -14.398], [0.083, 6.563, -14.333], [-3.172, 11.933, -14.338], [-2.952, 6.71, -14.448], [1.793, 3.944, -14.25], [3.14, 6.665, -14.308], [-5.853, 6.686, -14.153], [-0.078, 10.205, -13.469], [0.112, 4.828, -13.376], [-4.586, 12.714, -13.316], [-4.277, 7.674, -13.331], [-7.549, 7.744, -13.294], [-4.111, 10.076, -11.604], [0.023, 1.961, -11.596], [-3.977, 6.014, -11.326], [-3.92, 14.114, -11.19], [0.04, 6.081, -11.163], [-0.034, 9.966, -11.025], [-6.041, 9.986, -10.085], [-2.265, 10.026, -9.974], [-1.801, 1.962, -9.966], [-2.035, 6.019, -9.872], [-5.823, 6.022, -9.798], [2.01, 6.006, -9.774], [-6.007, 8.069, -8.496], [-1.977, 3.97, -8.511], [-5.988, 11.944, -8.517], [-2.026, 11.997, -8.487], [-2.047, 8.047, -8.49], [2.041, 8.039, -8.45], [0.015, 4.014, -7.099], [0.016, 11.977, -7.11], [-0.022, 8.039, -7.104], [-4.015, 12.013, -7.069], [-4.018, 8.012, -7.061], [-7.984, 8.021, -7.052], [0.005, 2.019, -5.652], [0.002, 6.022, -5.68], [0.001, 10.012, -5.652], [-4.011, 5.984, -5.677], [-4.007, 10.015, -5.644], [-4.007, 14.021, -5.657], [-6.011, 6.011, -4.25], [-6.011, 10.018, -4.25], [2.004, 6.011, -4.25], [-2.004, 2.004, -4.25], [-2.004, 6.011, -4.25], [-2.004, 10.018, -4.25], [-6.011, 8.014, -2.834], [-6.011, 12.022, -2.834], [2.004, 8.014, -2.834], [-2.004, 4.007, -2.834], [-2.004, 8.014, -2.834], [-2.004, 12.022, -2.834], [-4.007, 4.007, -1.417], [-4.007, 8.014, -1.417], [-4.007, 12.022, -1.417], [-8.014, 8.014, -1.417], [0.0, 4.007, -1.417], [0.0, 8.014, -1.417], [-4.007, 6.011, 0.0], [-4.007, 10.018, 0.0], [-4.007, 14.025, 0.0], [0.0, 2.004, 0.0], [0.0, 6.011, 0.0], [0.0, 10.018, 0.0], [-2.004, 2.004, 1.417], [-2.004, 6.011, 1.417], [-2.004, 10.018, 1.417], [-6.011, 6.011, 1.417], [-6.011, 10.018, 1.417], [2.004, 6.011, 1.417], [-2.004, 4.007, 2.834], [-2.004, 8.014, 2.834], [-2.004, 12.022, 2.834], [-6.011, 8.014, 2.834], [-6.011, 12.022, 2.834], [2.004, 8.014, 2.834], [-8.014, 8.014, 4.25], [0.0, 4.007, 4.25], [0.0, 8.014, 4.25], [-4.007, 4.007, 4.25], [-4.007, 8.014, 4.25], [-4.007, 12.022, 4.25], [-0.04, 2.022, 5.669], [-0.022, 6.004, 5.686], [0.01, 10.025, 5.686], [-3.964, 5.988, 5.672], [-3.982, 10.021, 5.651], [-4.02, 14.022, 5.662], [-6.008, 10.027, 6.995], [-1.989, 13.984, 7.021], [1.988, 6.078, 7.071], [-1.997, 9.979, 7.092], [-2.021, 2.115, 7.142], [-1.99, 5.904, 7.161], [-5.984, 8.005, 8.363], [1.958, 4.011, 8.42], [-2.045, 7.952, 8.488], [2.029, 8.096, 8.484], [-1.946, 12.01, 8.487], [-2.042, 3.998, 8.765], [-4.022, 12.01, 9.699], [0.099, 0.139, 9.804], [-0.029, 8.107, 9.824], [-4.077, 7.763, 9.87], [0.095, 3.768, 10.014], [-0.166, 12.124, 10.239], [-3.966, 9.997, 11.094], [-4.065, 14.054, 11.15], [0.455, 6.049, 11.178], [0.28, 1.847, 11.516], [-0.186, 9.863, 11.491], [-4.319, 6.139, 11.585], [2.357, 6.949, 13.086], [-6.721, 6.994, 13.097], [-2.272, 9.943, 13.154], [-5.52, 9.955, 13.23], [-0.649, 7.111, 13.19], [-2.322, 8.071, 13.933], [3.798, 8.082, 14.183], [-5.308, 8.184, 14.178], [0.776, 8.087, 14.158], [-3.911, 10.767, 14.258], [2.406, 5.368, 14.13], [-2.553, 13.453, 14.222], [-0.681, 5.468, 14.251], [1.07, 2.784, 14.343], [-0.991, 10.836, 14.369], [-1.937, 2.739, 14.479], [-3.65, 5.427, 14.586], [-3.442, 3.674, 15.394], [-0.359, 3.791, 15.333], [2.221, 8.987, 15.3], [-3.658, 8.912, 15.422], [-5.442, 11.88, 15.449], [-5.112, 6.464, 15.465], [-2.552, 11.899, 15.484], [-2.179, 6.53, 15.482], [-6.856, 8.997, 15.605], [-0.884, 8.993, 15.464], [-4.144, 14.321, 15.529], [0.906, 6.302, 15.523], [0.712, 9.834, 16.656], [2.341, 7.249, 16.883], [-4.012, 12.614, 16.987], [-2.382, 9.997, 16.776], [-0.601, 7.117, 16.878], [1.018, 4.509, 16.906], [-5.274, 9.927, 16.614], [-3.678, 7.244, 16.93], [-1.997, 4.581, 16.689], [-0.411, 1.896, 16.83], [-6.642, 7.11, 16.86], [-1.077, 12.61, 16.886], [-2.044, 8.202, 18.098], [-0.712, 5.312, 18.194], [1.271, 2.63, 18.107], [-5.321, 8.273, 18.079], [-3.451, 5.357, 18.165], [-1.972, 2.818, 18.116], [3.935, 8.131, 18.076], [-2.532, 13.439, 18.396], [-0.799, 10.602, 18.121], [0.713, 8.299, 18.13], [2.458, 5.46, 18.274], [-4.002, 10.727, 18.121], [-0.721, 9.052, 19.66], [0.861, 6.385, 19.248], [-5.453, 11.672, 19.525], [-3.692, 9.01, 19.358], [-2.126, 6.424, 19.478], [-0.322, 3.614, 19.394], [-6.794, 9.079, 19.583], [-5.0, 6.457, 19.391], [-3.498, 3.728, 19.534], [2.295, 9.005, 19.419], [-4.127, 14.5, 19.495], [-2.401, 11.529, 19.39], [-3.736, 7.411, 20.792], [-1.856, 4.546, 20.777], [-0.424, 2.052, 20.795], [-6.568, 7.301, 20.749], [-1.093, 12.686, 20.665], [0.869, 10.088, 20.803], [2.255, 7.176, 20.753], [-3.899, 12.65, 20.656], [-2.382, 9.944, 20.895], [-0.507, 7.117, 20.698], [1.038, 4.75, 20.782], [-5.143, 9.854, 20.797], [-2.075, 8.095, 22.044], [-0.555, 5.543, 22.186], [1.201, 2.893, 22.037], [-5.188, 8.171, 22.214], [-3.507, 5.484, 21.976], [-1.73, 2.889, 22.278], [3.817, 8.211, 21.972], [-2.468, 13.546, 22.064], [-0.794, 10.922, 22.12], [0.829, 8.231, 22.03], [2.614, 5.494, 22.139], [-3.939, 10.993, 22.119]]}}, {"contact_face": "(100)", "contact_strains_percent": [1.6, 1.6], "area_angstrom2": 80.3, "formula": "N48Nb48Se45Zn40", "electron_barrier_eV": 1.42, "hole_barrier_eV": 0.88, "interface_energy_J_per_m2": 1.29, "k_mesh": [4, 4, 1], "largest_force_eV_per_angstrom": 0.157, "relaxation_settled": false, "thickest_mixed_layer_angstrom": 0.0, "contact_atoms": 96, "contact_atoms_over_3.6_angstrom_from_the_semiconductors": 66, "structure_from_the_learned_potential": {"lattice_angstrom": [[4.007, 8.015, 0.0], [-8.015, 4.007, 0.0], [2.193, 0.899, 38.542]], "species": ["N", "N", "N", "N", "N", "N", "N", "Nb", "Nb", "N", "Nb", "Nb", "Nb", "Nb", "Nb", "Nb", "Nb", "Nb", "Nb", "N", "Nb", "Nb", "N", "N", "N", "Nb", "N", "Nb", "N", "N", "N", "Nb", "Se", "Se", "Se", "Se", "Se", "Zn", "Zn", "Zn", "Zn", "Zn", "Se", "Se", "Se", "Se", "Se", "Zn", "Zn", "Zn", "Zn", "Zn", "Se", "Se", "Se", "Se", "Se", "Zn", "Zn", "Zn", "Zn", "Zn", "Se", "Se", "Se", "Se", "Se", "Zn", "Zn", "Zn", "Zn", "Zn", "Se", "Se", "Se", "Se", "Se", "Zn", "Zn", "Zn", "Zn", "Zn", "Se", "Se", "Se", "Se", "Se", "Zn", "Zn", "Zn", "Zn", "Zn", "Se", "Se", "Se", "Se", "Se", "Zn", "Zn", "Zn", "Zn", "Zn", "Se", "Se", "Se", "Se", "Se", "Zn", "Zn", "Zn", "Zn", "Zn", "Se", "Se", "Se", "Se", "Se", "N", "N", "N", "Nb", "N", "Nb", "Nb", "N", "Nb", "N", "N", "Nb", "N", "Nb", "Nb", "Nb", "Nb", "Nb", "Nb", "Nb", "Nb", "Nb", "Nb", "Nb", "N", "N", "N", "N", "N", "N", "N", "N", "Nb", "Nb", "Nb", "Nb", "Nb", "Nb", "Nb", "Nb", "N", "N", "N", "N", "N", "N", "N", "N", "Nb", "Nb", "Nb", "Nb", "Nb", "Nb", "Nb", "Nb", "N", "N", "N", "N", "N", "N", "N", "N"], "cartesian_positions_angstrom": [[0.916, 8.873, -16.008], [-1.988, 8.043, -16.022], [-1.218, 4.924, -16.005], [-0.136, 2.104, -15.952], [-3.132, 10.814, -15.932], [-5.268, 6.872, -15.963], [2.02, 6.028, -15.963], [-4.106, 8.788, -16.064], [-0.066, 6.828, -16.001], [-4.141, 4.106, -15.809], [-3.158, 6.108, -16.012], [-0.989, 10.093, -16.022], [0.87, 4.112, -15.968], [-6.254, 4.868, -15.979], [3.026, 8.066, -15.953], [-2.256, 2.935, -15.899], [-2.114, 7.97, -14.01], [1.662, 5.956, -13.883], [0.848, 9.198, -13.865], [-0.114, 7.169, -13.88], [-0.937, 5.088, -13.839], [-4.891, 6.944, -13.877], [-2.96, 5.991, -13.886], [-1.238, 10.024, -13.905], [-4.156, 8.866, -13.915], [-3.271, 11.1, -13.829], [0.988, 3.922, -13.822], [-0.12, 1.938, -13.754], [2.787, 8.027, -13.778], [-6.173, 4.891, -13.796], [-2.011, 3.102, -13.732], [-4.052, 3.849, -13.592], [-3.857, 2.05, -11.36], [-4.22, 5.893, -11.383], [-0.076, 5.571, -11.295], [-3.845, 10.367, -11.308], [-0.023, 1.981, -11.224], [2.052, 6.029, -10.046], [-2.109, 6.015, -10.006], [-1.903, 10.036, -9.938], [-1.986, 2.074, -9.836], [-6.055, 5.945, -9.825], [-2.003, 8.004, -8.564], [1.973, 7.995, -8.538], [2.041, 4.038, -8.545], [-2.03, 4.07, -8.456], [-5.983, 3.967, -8.42], [3.975, 7.998, -7.093], [-3.994, 8.029, -7.11], [0.03, 4.032, -7.111], [-0.011, 7.989, -7.109], [-3.997, 4.013, -7.011], [-0.001, 9.987, -5.663], [-4.004, 6.043, -5.655], [-4.01, 10.012, -5.666], [-0.002, 2.011, -5.693], [0.001, 6.01, -5.664], [2.004, 6.011, -4.25], [-2.004, 2.004, -4.25], [-2.004, 6.011, -4.25], [-2.004, 10.018, -4.25], [-6.011, 6.011, -4.25], [2.004, 8.014, -2.834], [-2.004, 4.007, -2.834], [-2.004, 8.014, -2.834], [-6.011, 4.007, -2.834], [-6.011, 8.014, -2.834], [-4.007, 8.014, -1.417], [0.0, 0.0, -1.417], [0.0, 4.007, -1.417], [0.0, 8.014, -1.417], [-4.007, 4.007, -1.417], [-4.007, 10.018, 0.0], [0.0, 2.004, 0.0], [0.0, 6.011, 0.0], [0.0, 10.018, 0.0], [-4.007, 6.011, 0.0], [-2.004, 6.011, 1.417], [-2.004, 10.018, 1.417], [-6.011, 6.011, 1.417], [2.004, 6.011, 1.417], [-2.004, 2.004, 1.417], [-2.004, 8.014, 2.834], [-6.011, 4.007, 2.834], [-6.011, 8.014, 2.834], [2.004, 8.014, 2.834], [-2.004, 4.007, 2.834], [0.0, 4.007, 4.25], [0.0, 8.014, 4.25], [-4.007, 4.007, 4.25], [-4.007, 8.014, 4.25], [0.0, 0.0, 4.25], [0.005, 6.007, 5.668], [0.03, 10.017, 5.664], [-4.014, 6.008, 5.692], [-4.045, 10.022, 5.653], [-0.0, 2.006, 5.664], [-2.014, 10.027, 7.003], [-6.035, 6.039, 7.109], [-1.978, 1.99, 7.109], [1.988, 6.02, 7.113], [-1.988, 5.966, 7.095], [-1.968, 8.039, 8.408], [1.98, 4.039, 8.548], [-6.081, 3.978, 8.453], [2.01, 8.013, 8.566], [-1.99, 3.965, 8.548], [-3.933, 7.939, 9.825], [-4.091, 4.02, 9.838], [-0.029, 8.114, 9.924], [-4.012, 11.925, 10.004], [-0.008, 4.053, 10.05], [-3.974, 5.97, 11.229], [-3.888, 9.788, 11.378], [0.436, 1.925, 11.303], [-0.328, 6.177, 11.297], [-4.128, 2.14, 11.368], [-2.891, 7.857, 13.76], [-1.99, 4.767, 13.781], [-5.058, 3.968, 13.779], [-3.851, 5.895, 13.766], [-5.917, 6.988, 13.845], [-1.979, 9.921, 13.543], [-4.92, 9.069, 13.881], [-3.93, 11.043, 13.865], [-0.979, 6.77, 13.831], [0.024, 8.757, 13.905], [1.139, 5.845, 13.904], [-7.049, 5.07, 13.854], [-1.127, 1.852, 13.89], [-3.194, 2.783, 13.87], [0.043, 3.672, 13.891], [2.104, 7.84, 14.008], [-2.844, 7.738, 15.947], [-4.902, 3.746, 15.932], [-2.031, 4.998, 15.955], [-6.096, 6.864, 15.99], [-4.082, 10.851, 15.989], [-0.051, 9.011, 16.022], [-0.798, 1.908, 16.012], [1.256, 5.885, 16.042], [-0.005, 4.005, 15.964], [-4.85, 8.747, 15.992], [-2.069, 9.861, 15.799], [-0.782, 6.873, 15.958], [-4.095, 5.864, 15.934], [-6.895, 4.77, 16.007], [-2.831, 2.892, 15.984], [1.999, 7.999, 16.037], [-6.994, 5.038, 18.174], [-1.806, 9.91, 18.092], [-3.116, 2.825, 18.098], [2.125, 7.71, 18.196], [-4.992, 9.016, 18.185], [-3.788, 5.911, 18.068], [-1.096, 6.835, 18.111], [0.116, 3.716, 18.158], [-2.987, 8.017, 18.2], [-1.902, 4.735, 18.246], [0.913, 5.808, 18.215], [-5.8, 6.925, 18.225], [-4.983, 4.01, 18.218], [0.11, 8.733, 18.226], [-1.085, 1.808, 18.218], [-3.799, 10.933, 18.197], [-4.074, 10.818, 20.367], [-2.798, 7.926, 20.4], [-0.089, 8.823, 20.39], [1.225, 5.919, 20.354], [-5.916, 6.726, 20.423], [-4.975, 4.029, 20.454], [-1.908, 4.74, 20.481], [-0.956, 2.027, 20.39], [-3.81, 5.92, 20.298], [-3.07, 2.823, 20.295], [0.194, 3.92, 20.371], [-7.08, 4.809, 20.354], [-1.978, 10.025, 20.265], [-0.895, 6.732, 20.302], [2.026, 8.008, 20.351], [-4.898, 8.728, 20.358]]}, "structure_relaxed_in_r2scan": {"lattice_angstrom": [[4.007, 8.015, 0.0], [-8.015, 4.007, 0.0], [1.974, 0.864, 38.456]], "species": ["N", "N", "N", "N", "N", "N", "N", "Nb", "Nb", "N", "Nb", "Nb", "Nb", "Nb", "Nb", "Nb", "Nb", "Nb", "Nb", "N", "Nb", "Nb", "N", "N", "N", "Nb", "N", "Nb", "N", "N", "N", "Nb", "Se", "Se", "Se", "Se", "Se", "Zn", "Zn", "Zn", "Zn", "Zn", "Se", "Se", "Se", "Se", "Se", "Zn", "Zn", "Zn", "Zn", "Zn", "Se", "Se", "Se", "Se", "Se", "Zn", "Zn", "Zn", "Zn", "Zn", "Se", "Se", "Se", "Se", "Se", "Zn", "Zn", "Zn", "Zn", "Zn", "Se", "Se", "Se", "Se", "Se", "Zn", "Zn", "Zn", "Zn", "Zn", "Se", "Se", "Se", "Se", "Se", "Zn", "Zn", "Zn", "Zn", "Zn", "Se", "Se", "Se", "Se", "Se", "Zn", "Zn", "Zn", "Zn", "Zn", "Se", "Se", "Se", "Se", "Se", "Zn", "Zn", "Zn", "Zn", "Zn", "Se", "Se", "Se", "Se", "Se", "N", "N", "N", "Nb", "N", "Nb", "Nb", "N", "Nb", "N", "N", "Nb", "N", "Nb", "Nb", "Nb", "Nb", "Nb", "Nb", "Nb", "Nb", "Nb", "Nb", "Nb", "N", "N", "N", "N", "N", "N", "N", "N", "Nb", "Nb", "Nb", "Nb", "Nb", "Nb", "Nb", "Nb", "N", "N", "N", "N", "N", "N", "N", "N", "Nb", "Nb", "Nb", "Nb", "Nb", "Nb", "Nb", "Nb", "N", "N", "N", "N", "N", "N", "N", "N"], "cartesian_positions_angstrom": [[0.97, 8.943, -16.005], [-1.874, 8.103, -16.013], [-1.222, 4.997, -15.978], [-0.104, 2.152, -15.932], [-3.051, 10.885, -15.883], [-5.257, 6.978, -15.937], [2.133, 6.091, -15.873], [-3.987, 8.801, -15.997], [0.031, 6.863, -16.031], [-4.108, 4.192, -15.785], [-3.152, 6.193, -15.94], [-0.909, 10.176, -16.072], [0.892, 4.208, -15.977], [-6.285, 4.966, -15.98], [3.097, 8.123, -15.893], [-2.167, 2.992, -15.803], [-1.957, 8.155, -14.008], [1.715, 5.953, -13.826], [0.966, 9.225, -13.852], [0.006, 7.223, -13.923], [-0.908, 5.182, -13.809], [-4.776, 6.945, -13.833], [-2.854, 6.195, -13.821], [-1.147, 10.095, -13.903], [-4.073, 8.865, -13.852], [-3.274, 11.255, -13.797], [0.984, 3.995, -13.783], [-0.131, 2.27, -13.633], [2.881, 8.181, -13.748], [-6.191, 4.984, -13.807], [-1.992, 3.245, -13.569], [-4.017, 3.787, -13.578], [-3.889, 2.02, -11.346], [-4.198, 5.767, -11.394], [-0.07, 5.706, -11.301], [-3.895, 10.51, -11.299], [-0.012, 2.143, -11.155], [2.042, 6.043, -10.02], [-2.129, 5.976, -9.99], [-1.949, 10.011, -9.961], [-2.03, 2.061, -9.815], [-6.015, 5.921, -9.822], [-2.022, 7.992, -8.576], [1.974, 8.001, -8.509], [2.049, 4.032, -8.55], [-2.033, 4.06, -8.435], [-5.993, 3.944, -8.42], [3.98, 8.001, -7.078], [-3.999, 8.029, -7.104], [0.039, 4.031, -7.114], [-0.03, 7.994, -7.11], [-4.01, 4.01, -7.006], [-0.004, 9.986, -5.66], [-4.006, 6.041, -5.654], [-4.009, 10.011, -5.661], [0.002, 2.015, -5.688], [0.001, 6.012, -5.668], [2.004, 6.011, -4.25], [-2.004, 2.004, -4.25], [-2.004, 6.011, -4.25], [-2.004, 10.018, -4.25], [-6.011, 6.011, -4.25], [2.004, 8.014, -2.834], [-2.004, 4.007, -2.834], [-2.004, 8.014, -2.834], [-6.011, 4.007, -2.834], [-6.011, 8.014, -2.834], [-4.007, 8.014, -1.417], [0.0, 0.0, -1.417], [0.0, 4.007, -1.417], [0.0, 8.014, -1.417], [-4.007, 4.007, -1.417], [-4.007, 10.018, 0.0], [0.0, 2.004, 0.0], [0.0, 6.011, 0.0], [0.0, 10.018, 0.0], [-4.007, 6.011, 0.0], [-2.004, 6.011, 1.417], [-2.004, 10.018, 1.417], [-6.011, 6.011, 1.417], [2.004, 6.011, 1.417], [-2.004, 2.004, 1.417], [-2.004, 8.014, 2.834], [-6.011, 4.007, 2.834], [-6.011, 8.014, 2.834], [2.004, 8.014, 2.834], [-2.004, 4.007, 2.834], [0.0, 4.007, 4.25], [0.0, 8.014, 4.25], [-4.007, 4.007, 4.25], [-4.007, 8.014, 4.25], [0.0, 0.0, 4.25], [0.003, 6.008, 5.659], [0.032, 10.016, 5.661], [-4.021, 6.013, 5.692], [-4.039, 10.018, 5.654], [0.0, 2.005, 5.666], [-2.007, 10.018, 7.007], [-6.038, 6.052, 7.12], [-1.979, 1.98, 7.11], [1.982, 6.015, 7.101], [-1.992, 5.985, 7.083], [-1.953, 8.036, 8.424], [1.977, 4.056, 8.56], [-6.069, 3.979, 8.438], [2.006, 7.996, 8.562], [-1.984, 3.981, 8.514], [-3.925, 8.029, 9.841], [-4.066, 3.98, 9.815], [-0.008, 8.085, 9.958], [-3.998, 11.89, 9.971], [-0.032, 4.065, 10.033], [-4.071, 5.998, 11.133], [-3.797, 9.855, 11.419], [0.257, 1.913, 11.291], [-0.408, 6.145, 11.339], [-4.038, 2.124, 11.347], [-2.98, 7.853, 13.827], [-2.181, 4.898, 13.787], [-5.258, 4.03, 13.533], [-4.294, 5.888, 13.616], [-5.98, 7.043, 13.666], [-1.819, 10.018, 13.588], [-4.958, 9.236, 13.838], [-4.205, 11.178, 13.85], [-1.269, 6.776, 13.804], [-0.106, 8.893, 13.931], [1.154, 5.941, 13.906], [-7.142, 5.13, 13.733], [-1.218, 2.0, 13.972], [-3.248, 2.973, 13.861], [0.06, 3.725, 13.841], [1.861, 8.061, 14.025], [-2.996, 7.751, 16.03], [-5.074, 3.877, 15.793], [-2.112, 5.103, 15.909], [-6.235, 6.891, 15.834], [-4.221, 10.896, 15.972], [-0.177, 9.117, 16.11], [-0.901, 2.041, 16.082], [1.186, 5.996, 16.051], [-0.101, 4.121, 15.943], [-5.003, 8.777, 15.961], [-2.212, 9.916, 15.806], [-0.894, 6.973, 15.871], [-4.193, 5.905, 15.899], [-7.104, 4.832, 15.968], [-2.989, 3.011, 15.987], [1.873, 8.121, 16.025], [-7.092, 5.086, 18.233], [-1.968, 9.946, 18.044], [-3.278, 2.837, 18.085], [1.987, 7.762, 18.125], [-5.159, 9.09, 18.136], [-4.038, 5.995, 18.167], [-1.241, 6.862, 18.005], [-0.05, 3.789, 18.087], [-3.138, 8.042, 18.218], [-2.097, 4.835, 18.187], [0.753, 5.89, 18.194], [-5.993, 7.031, 18.04], [-5.132, 3.999, 18.128], [-0.057, 8.767, 18.24], [-1.21, 1.872, 18.189], [-3.961, 10.986, 18.23], [-4.153, 10.874, 20.44], [-2.968, 7.994, 20.371], [-0.246, 8.901, 20.349], [1.012, 5.977, 20.323], [-6.095, 6.789, 20.235], [-5.167, 4.098, 20.443], [-2.065, 4.796, 20.46], [-1.147, 2.075, 20.311], [-3.984, 5.983, 20.306], [-3.236, 2.91, 20.246], [-0.031, 3.942, 20.34], [-7.247, 4.87, 20.39], [-2.101, 10.08, 20.245], [-1.112, 6.834, 20.255], [1.914, 7.999, 20.256], [-5.088, 8.83, 20.287]]}}], "notes_on_the_results": {"notes": ["in cells 1, 2 and 3 the two interfaces together are rich in the semiconductor's anions, as the search could choose among a face's endings and add atoms; a real contact with fewer to draw on could have another barrier", "the relaxation of cells 1 and 3 stopped before it had settled, so those values aren't a fully relaxed interface's", "at this strain the contact's ideal crystal is unstable, and distorts in the cell as it does in the bulk; the interface energy is rough, since a thin film needn't distort just as that bulk does, and each 0.03 eV an atom between them is worth about 0.3 J/m², or 31% of the interface energy", "the search could add or remove atoms at the chemical potentials given, as if from a reservoir, and the interface energy includes what that gained; had the two crystals been their only source, with pure elements left over, the same cells would give 1.43 J/m², or less if those elements reacted in turn", "the calculated gap is 0.2 to 0.4 eV narrower than the measured one"]}, "run_times": ["structure search with the learned potential PET-MAD, 7 runs (110 to 222 atoms): 474 to 1,385 s each on 16 vCPUs (AMD EPYC).", "r²SCAN relaxation in our DFT code, 2 runs (174 to 181 atoms): 1,095 to 1,212 s each on 16 vCPUs (AMD EPYC).", "r²SCAN single point in our DFT code (174 atoms): 244 s on 60 vCPUs (AMD EPYC).", "r²SCAN relaxation in our DFT code (220 atoms): 834 s on 60 vCPUs (AMD EPYC).", "r²SCAN single point in our DFT code, 2 runs (181 to 220 atoms): 151 to 282 s each on 60 vCPUs (AMD EPYC).", "r²SCAN single points of the bulk references in our DFT code (2 atoms): 8 s on 16 vCPUs (Intel Xeon).", "relaxation of the strained bulk contact with the learned potential PET-MAD, 3 runs (2 atoms): 11 to 12 s each on 4 vCPUs (AMD EPYC).", "relaxations of a shaken bulk supercell with the learned potential PET-MAD, 3 runs (64 to 96 atoms): 46 to 98 s each on 16 vCPUs (AMD EPYC).", "r²SCAN relaxation of a bulk supercell of the contact in our DFT code, 3 runs (64 to 96 atoms): 26 to 276 s each on 16 vCPUs (AMD EPYC, Intel Xeon).", "r²SCAN single point of a bulk supercell of the contact in our DFT code, 6 runs (64 to 96 atoms): 29 to 232 s each on 16 vCPUs (AMD EPYC, Intel Xeon)."]}